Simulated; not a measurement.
{"step": "TiCpCl3* + H* → TiCpCl2* + HCl*", "abbreviations": {"Cp": "cyclopentadienyl, C5H5"}, "face": "C54-TiSi₂(131)", "about": "Part of a network of reactions for the thermal atomic layer deposition of TiSi2 on itself. The slab was cut from the crystal at rev-vdW-DF2's lattice (a = 4.805, b = 8.267, c = 8.541 Å), and is 7.5 Å thick, with its lowest 50% of atoms held and Si and Ti outermost. In rev-vdW-DF2 its surface energy is 10% above that of the lowest face that was tried, (111), at chemical potentials midway between those of the film's equilibria with its two neighbouring solids. In rev-vdW-DF2's tests of this slab with Cl, CO and an adatom, a finer k-mesh than the energies' moved an energy of adsorption by up to 0.01 eV (0.8%), a wider cell (where the site was the same) by 0.008 eV (0.5%), and more held layers by 0.01 eV (0.7%), where the percentages are of those energies' mean size. By rev-vdW-DF2's static energies this ending would take up more Si even at the film's Si-poor limit, so a lone fragment here binds to a face that would probably be partly covered. The film is taken to be this form of the crystal, though it may grow in another, or be amorphous.", "method": "Plane-wave PAW DFT in our DFT code. rev-vdW-DF2 made the structures and vibrations, from starts that learned potentials proposed, and r²SCAN+rVV10, optB88-vdW and RPBE are single points on those structures. optB88-vdW is close kin to rev-vdW-DF2, so their agreement shows little, and RPBE has no dispersion, so it binds large fragments too weakly. A star marks what is adsorbed. Each fragment is alone in its cell on a clean face, where a film that grows is crowded and rough. Energies are electronic, with no zero-point energy unless they say so. The slab is Ti24Si48, with its lowest 36 atoms held, in a cell of 1.11 nm² by 25 Å, with a dipole correction. Its k-mesh is 2×2 shifted for structures and 3×3 shifted for energies, which are extrapolated from a Gaussian smearing of 0.2 eV. Each energy had a search for lower electronic states. rev-vdW-DF2's also tested for a magnet, and the other methods have spin only where it found one. Reactants and products are each at their lowest found, and apart, from runs that aren't among those timed here. For a metal complex that any cycle doses, a whole silane, H2, O2, O3 and N2O, that is only among the forms in which it lands from the gas.", "search": "The learned potential PET-MAD began 36 scans and 80 guesses with the bonds half made, and refined the lowest.", "known_errors": ["Against 9 binding energies of H, O and small molecules on Ru, Rh and Ir, derived from measurements, the mean absolute error was 0.33 eV (29% of the mean size) in rev-vdW-DF2, 0.49 (43%) in r²SCAN+rVV10, 0.33 (29%) in optB88-vdW and 0.29 (25%) in RPBE. In rev-vdW-DF2, all of them were too strong. RPBE's error is mostly that of NH₃ and two alkanes, which it binds too weakly or not at all. In rev-vdW-DF2, 7 differences between them of over 0.2 eV (0.61 on average) were 25% off, and 100% had the right sign. So rev-vdW-DF2 missed our pass mark (0.2 eV and 25%, with differences under 50% off and 85% right in sign). Trends between faces are barely tested. No measured case had a halogen, a precursor or a large ligand, or was on Mo or a compound.", "In all 26 whole reactions that were checked against tabulated enthalpies (of metal halides, carbonyls and RuO₄), all four methods put the way from the gaseous precursor to the film too far uphill, by a mean 1.6 to 1.9 eV a molecule (47% to 57% of the mean size). Their spread doesn't show this error, and how it's shared among the steps is unknown.", "A random 162 steps were searched again on PET-MAD alone, about three times as hard and from another seed. In rev-vdW-DF2 its top was over 0.1 eV lower (about 14% of a typical barrier) in 24, and that much higher in 11. Only 10 of the lower ones were converged saddles that lead to the products, and those were at most 0.5 eV lower.", "As a test of the program alone, VASP made r²SCAN+rVV10 single points on the same structures for 1099 steps of smaller fragments without spin. Its barriers differed from our DFT code's by a mean 0.004 eV (0.6% of their mean size), and by at most 0.03."], "outcome": "Its barrier is unknown, which doesn't show that the step is slow. The search with the potential found no path from these reactants to these products.", "notes": ["HCl* has no energy, as it relaxed to Cl* + H*."], "run_times": ["a search for a fragment's poses with the learned potential PET-MAD (86 atoms): 1,494 s on 16 vCPUs (AMD EPYC).", "a search for a step's saddles with the learned potential PET-MAD (87 atoms): 2,336 s on 16 vCPUs (Intel Xeon)."]}